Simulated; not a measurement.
{"formula": "Ti4NiZn5", "space_group": "P4/mmm", "property": "optical response and colour of a metal", "method": {"name": "r²SCAN", "program": "dft", "known_error": "In our tests on 21 metals, its reflectance near 633 nm missed the measured one by 4 percentage points in the median, but by 19 to 28 in copper, TiN and AuAl₂, and in an earlier test by 38 in VN."}, "notes": ["The spectrum is that of independent particles, without local fields or spin–orbit coupling. The free electrons' damping isn't calculated, but taken as 0.1 eV. The transitions between bands are smeared by 0.1 eV, and their lifetimes, which would smooth peaks and dips, are left out.", "A reflectance is a flat surface's at normal incidence, and the colour is that of its mirror reflection in daylight. They and ε are means over polarisations. The film is free-standing and has that mean ε, and the sunlight is AM1.5G. The sphere is far smaller than the wavelength, and a value for a range is a mean over photon energy. The dip is the lowest clear local minimum from 390 to 750 nm, and its place is only rough.", "These are the figures of the magnetic order that is given, and can change much with that order. The plasma energy and colour can be far off if the moments are false.", "The lowest plasmon is taken as the first energy at which ε₁ rises through zero with an ε₂ under 2, or under 5 if that zero is sharp. The strongest peak of energy loss can lie far higher. Over 8 eV ε₁ often grazes zero, so the plasmon can be many eV wide, and another zero could have counted. Its energy hasn't been tested against measurement.", "The remaining notes are on the crystal's structure and ground state.", "r²SCAN can give a metal moments that are too large, or that the real one lacks, and can choose the wrong order."], "caution": "The crystal's structure or ground state is in some doubt; see the notes after the results.", "values": {"unscreened_plasma_energy_of_free_electrons_eV": 4.23, "least_unscreened_plasma_energy_over_polarisations_eV": 3.06, "polarisation_of_plasmon_and_onset": "across c", "lowest_plasmon_eV": 15.0, "interband_onset_eV": null, "reflectance_percent": {"450 nm": 50, "550 nm": 49, "633 nm": 52, "650 nm": 52}, "permittivity_at_633_nm": {"ε1": -0.77, "ε2": 17}, "dip_in_reflectance": {"wavelength_nm": 510, "reflectance_percent": 47}, "interband_ε2": {"0.5 eV": 57, "0.75 eV": 40, "1 eV": 27, "1.25 eV": 21, "1.5 eV": 21, "2 eV": 16, "3 eV": 15, "5 eV": 6.0}, "plasmonic_quality_−ε1/ε2_at_633_nm": 0.05, "colour_CIELAB": {"L*": 76, "a*": 3, "b*": -1, "C*": 4}, "sunlight_absorbed_by_an_opaque_piece_percent": 43, "daylight_through_a_10_nm_film_percent": 29, "width_of_hyperbolic_range_eV": 0.0, "absorption_of_a_small_sphere_in_water_um2_per_um3": {"400 to 700 nm": 16, "700 to 1350 nm": 6.4}, "mean_interband_ε2_from_800_to_2500_nm": 31}, "structure": {"cell": {"a": 2.833, "c": 18.203}, "sites": [["Ti", "2g", 0, 0, 0.1835], ["Ti", "2g", 0, 0, 0.3946], ["Ni", "1a", 0, 0, 0], ["Zn", "1d", 0.5, 0.5, 0.5], ["Zn", "2h", 0.5, 0.5, 0.0789], ["Zn", "2h", 0.5, 0.5, 0.2891]], "relaxed_in": "r²SCAN", "starting_structure": "a calculated one from the Alexandria database"}, "ground_state": {"method": "r²SCAN", "program": "dft", "energy_above_hull_meV_per_atom": 64, "magnetic_order": "ferrimagnetic", "kind_of_order_is_decided_in_this_method": false}, "notes_on_the_results": {"notes": ["The free electrons' plasma energy is 4.23 eV (4.7 across c and 3.1 along c). The plasmon is given for light polarised across c, where the crystal conducts best. That polarisation's ε₁ first rises through zero at 1.96 eV, but with an ε₂ of 16 that is too damped to count as a plasmon. The lowest zero that is sharp, or has little loss, is the plasmon at 15.00 eV.", "Up to 8 eV, the mean ε₂ of the transitions between bands has a local peak of 10 at 6.3 eV. For light polarised across c, the ε₂ of the transitions between bands is already over 1 at 0.3 eV, the lowest energy that is looked at, so no onset is given. A clear window, in which it stays under 1 just above the plasmon, is looked for only where the plasmon lies under 5 eV.", "At 633 nm, depending on the polarisation, it reflects 50% across c and 55% along c, a contrast of 5 points.", "Between 0.5 and 5 eV, a small sphere of it in water absorbs with its most prominent peak at 4.63 eV, where its cross-section for each volume is 59 μm² per μm³ and ε is −0.15 + 6.3i for the polarisation that absorbs most. The sphere's plasmon needs ε₁ near −3.5 and a small ε₂.", "From 1.97 eV to 2.83 eV, ε₁ is negative for one polarisation and positive for another, and that is the widest of several such stretches. But to count as hyperbolic it has to be larger in size than ε₂ in both, and no such range is 0.05 eV wide. Within that stretch it comes nearest at 2.31 eV, where ε is 2.0 + 14i across c and −2.0 + 15i along c.", "The remaining notes are on the crystal's structure and ground state.", "The crystal's relaxation moved far from the starting structure.", "The magnetic order is undecided, since the lowest states are too close to rank with confidence. Its opposed Ti moments are equal, as in an antiferromagnet, and it counts as ferrimagnetic only because no symmetry relates their sites."]}, "run_times": {"this_property": ["r²SCAN single point with independent-particle optics (10 atoms, 576 k-points, 288-point k-mesh for the optics, 137 bands, k·p interpolation between the k-points, spin-polarised): 3.6 min on 4 vCPUs (AMD EPYC)."]}}